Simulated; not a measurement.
{"step": "Al(CH3)2* + MoBr4* → Al(CH3)2Br* + MoBr3*", "face": "Mo(110)", "about": "Part of a network of reactions for the thermal atomic layer deposition of Mo on itself. The slab was cut from the crystal at rev-vdW-DF2's lattice (a = 3.149 Å), and is 6.7 Å thick, with its lowest 50% of atoms held. In rev-vdW-DF2's tests of this slab with Cl, CO and an adatom, a finer k-mesh than the energies' moved an energy of adsorption by up to 0.03 eV (1.5%), a wider cell (where the site was the same) by 0.02 eV (0.8%), and more held layers by 0.02 eV (0.9%), where the percentages are of those energies' mean size. ", "method": "Plane-wave PAW DFT in our DFT code. rev-vdW-DF2 made the structures and vibrations, from starts that learned potentials proposed, and r²SCAN+rVV10, optB88-vdW and RPBE are single points on those structures. optB88-vdW is close kin to rev-vdW-DF2, so their agreement shows little, and RPBE has no dispersion, so it binds large fragments too weakly. A star marks what is adsorbed. Each fragment is alone in its cell on a clean face, where a film that grows is crowded and rough. Energies are electronic, with no zero-point energy unless they say so. The slab is Mo64, with its lowest 32 atoms held, in a cell of 1.12 nm² by 25 Å, with a dipole correction. Its k-mesh is 2×2 shifted for structures and 3×3 for energies, which are extrapolated from a Gaussian smearing of 0.2 eV. Each energy had a search for lower electronic states. rev-vdW-DF2's also tested for a magnet, and the other methods have spin only where it found one. Wavenumbers are with the slab held still, so by the reduced mass the stretch of a bond to one of its atoms is too low, by up to about half where that atom is much the lighter. Reactants and products are each at their lowest found, and apart, from runs that aren't among those timed here. For a metal complex that any cycle doses, a whole silane, H2, O2, O3 and N2O, that is only among the forms in which it lands from the gas. Atoms count as bonded within 1.22 times the sum of their covalent radii plus 0.1 Å, and hollows of different stacking aren't told apart.", "search": "The learned potential PET-MAD began 36 scans and 80 guesses with the bonds half made, and refined the lowest. Another learned potential climbed from 32 copies of the lowest tops. DFT tried 1 of the lowest paths, and a lower one may exist. Moves between sites and conformers are taken to be faster than the step. One calculator jumped between all these structures, which is the likely cause of any warning on its trajectory's energy.", "known_errors": ["Against 15 barriers of small molecules on Ru, Rh, Ir and NiAl, derived from measurements (three are those of functionals that match molecular beams, one of them RPBE), the mean absolute error was 0.41 eV (46% of the mean size) in rev-vdW-DF2, 0.50 (55%) in r²SCAN+rVV10, 0.35 (39%) in optB88-vdW and 0.16 (18%) in RPBE. On average rev-vdW-DF2 put the 7 from the gas 0.56 eV (77%) too low, the 5 splittings on the surface 0.29 eV (31%) too low and the 3 recombinations 0.28 eV (22%) too high. In rev-vdW-DF2, 29 differences between them of over 0.2 eV (0.87 on average) were 58% off, and 86% had the right sign. So rev-vdW-DF2 missed our pass mark (0.2 eV and 25%, with differences under 50% off and 85% right in sign). RPBE met it. Trends between faces are barely tested. No measured case had a halogen, a precursor or a large ligand, or was on Mo or a silicide.", "In all 26 whole reactions that were checked against tabulated enthalpies (of metal halides, carbonyls and RuO₄), all four methods put the way from the gaseous precursor to the film too far uphill, by a mean 1.6 to 1.9 eV a molecule (47% to 57% of the mean size). Their spread doesn't show this error, and how it's shared among the steps is unknown.", "A random 162 steps were searched again on PET-MAD alone, about three times as hard and from another seed. In rev-vdW-DF2 its top was over 0.1 eV lower (about 14% of a typical barrier) in 24, and that much higher in 11. Only 10 of the lower ones were converged saddles that lead to the products, and those were at most 0.5 eV lower.", "As a test of the program alone, VASP made r²SCAN+rVV10 single points on the same structures for 1099 steps of smaller fragments without spin. Its barriers differed from our DFT code's by a mean 0.004 eV (0.6% of their mean size), and by at most 0.03."], "outcome": "On the lowest proposed path DFT couldn't converge this step's saddle, so the barrier is only an estimate, which may be too high or too low. The top is no stationary point: DFT relaxed it with its reacting coordinates held where PET-MAD's path was highest, and with springs on any other bond within the adsorbate that was about to part. Its distances from the slab were held too, as a first relaxation slid away from that point or was otherwise unsound. ", "in_rev-vdW-DF2": {"apart": {"Al(CH3)2*": "Al to 4 Mo; C to 1 Mo", "MoBr4*": "Mo to 3 Mo; Br to 3 Mo (×3); Br to 2 Mo"}, "at_the_top": {"bonds_to_the_slab_Å": {"Al1–Mo(s)": [2.59, 2.72, 3.18], "C2–Mo(s)": [2.45, 2.66], "Mo10–Mo(s)": [2.4, 2.46, 2.54, 3.33], "Br11–Mo(s)": [2.61, 2.84], "Br12–Mo(s)": [2.75, 2.77, 2.95], "Br13–Mo(s)": [2.73, 3.02], "Br14–Mo(s)": [2.66, 2.76, 2.96]}, "own_bonds_Å": {"Al1–C2": 2.2, "Al1–C6": 1.97, "Mo10–Br11": 3.04, "Mo10–Br12": 2.76, "Al1–Br13": 2.38, "Mo10–Br14": 3.04}, "bader_charge_e": -1.51, "bader_charges_e": {"Al1": 1.88, "C2": -0.68, "C6": -0.7, "Mo10": 0.26, "Br11": -0.53, "Br12": -0.53, "Br13": -0.69, "Br14": -0.53}, "work_function_eV": {"clean": 4.84, "with_it": 4.13}, "d_band_centre_of_the_bonded_atoms_when_clean_eV": -0.21, "largest_move_of_a_slab_atom_Å": 0.12, "wavenumbers_cm-1": "55i 23i 15i 39 42 72 76 79 87 92 101 106 110 132 137 146 149 150 157 214 217 220 267 313 370 527 611 644 657 676 1166 1237 1327 1382 1392 1402 2586 2801 2920 2935 2996 3008"}}, "notes": ["Al(CH3)2Br* has no energy, as it relaxed to Al(CH3)2* + Br*.", "MoBr3* has no energy, as it relaxed to MoBr* + 2 Br*."], "run_times": ["a search for a fragment's poses with the learned potential PET-MAD (73 atoms): 312 s on 16 vCPUs (Intel Xeon).", "a search for a step's saddles with the learned potential PET-MAD (78 atoms): 1,811 s on 16 vCPUs (Intel Xeon).", "rev-vdW-DF2 search for a saddle and its ends in our DFT code, with the learned potential PET-MAD choosing the steps (78 atoms): 1,468 s on 16 vCPUs (AMD EPYC).", "rev-vdW-DF2 relaxation of a slab in our DFT code (64 atoms): 29 s on 16 vCPUs (AMD EPYC).", "rev-vdW-DF2 single point on a slab in our DFT code, with a search for lower electronic states, 3 runs (64 to 78 atoms): 20 to 333 s each on 16 vCPUs (AMD EPYC).", "r²SCAN+rVV10 single point on a slab in our DFT code, with a search for lower electronic states, 2 runs (64 to 78 atoms): 166 to 205 s each on 16 vCPUs (AMD EPYC).", "optB88-vdW single point on a slab in our DFT code, with a search for lower electronic states, 2 runs (64 to 78 atoms): 41 to 113 s each on 16 vCPUs (AMD EPYC, Intel Xeon).", "RPBE single point on a slab in our DFT code, with a search for lower electronic states, 2 runs (64 to 78 atoms): 45 to 114 s each on 16 vCPUs (AMD EPYC, Intel Xeon).", "searches for saddles and their ends with a learned potential, and not DFT (78 atoms): 21 s on one shared H100.", "rev-vdW-DF2 relaxation of a held top in our DFT code, with the learned potential PET-MAD choosing the steps (78 atoms): 90 s on 16 vCPUs (AMD EPYC).", "rev-vdW-DF2 force constants of an adsorbate by finite differences in our DFT code, 3 runs (78 atoms): 514 to 1,190 s each on 16 vCPUs (AMD EPYC, Intel Xeon)."]}